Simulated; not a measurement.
{"formula": "Hf2Ti3TaN6", "space_group": "C2/m", "property": "optical response and colour of a metal", "method": {"name": "r²SCAN", "program": "dft", "known_error": "In our tests on 21 metals, its reflectance near 633 nm missed the measured one by 4 percentage points in the median, but by 19 to 28 in copper, TiN and AuAl₂, and in an earlier test by 38 in VN."}, "notes": ["The spectrum is that of independent particles, without local fields or spin–orbit coupling. The free electrons' damping isn't calculated, but taken as 0.1 eV. The transitions between bands are smeared by 0.1 eV, and their lifetimes, which would smooth peaks and dips, are left out.", "A reflectance is a flat surface's at normal incidence, and the colour is that of its mirror reflection in daylight. They and ε are means over polarisations. The film is free-standing and has that mean ε, and the sunlight is AM1.5G. The sphere is far smaller than the wavelength, and a value for a range is a mean over photon energy.", "The lowest plasmon is taken as the first energy at which ε₁ rises through zero with an ε₂ under 2, or under 5 if that zero is sharp. The strongest peak of energy loss can lie far higher. Over 8 eV ε₁ often grazes zero, so the plasmon can be many eV wide, and another zero could have counted. Its energy hasn't been tested against measurement."], "structure": {"cell": {"a": 5.361, "b": 9.292, "c": 5.327, "beta": 109.51}, "sites": [["Hf", "4g", 0, 0.1659, 0], ["Ti", "2c", 0, 0, 0.5], ["Ti", "4h", 0, 0.3376, 0.5], ["Ta", "2b", 0, 0.5, 0], ["N", "4i", 0.2537, 0, 0.2597], ["N", "8j", 0.2485, 0.1666, 0.7419]], "relaxed_in": "r²SCAN", "starting_structure": "a calculated one from the Alexandria database"}, "values": {"unscreened_plasma_energy_of_free_electrons_eV": 7.07, "least_unscreened_plasma_energy_over_polarisations_eV": 6.65, "polarisation_of_plasmon_and_onset": "in the direction in which the crystal conducts best", "lowest_plasmon_eV": 15.65, "interband_onset_eV": null, "reflectance_percent": {"450 nm": 55, "550 nm": 80, "633 nm": 87, "650 nm": 88}, "permittivity_at_633_nm": {"ε1": -14, "ε2": 4.0}, "interband_ε2": {"0.5 eV": 90, "0.75 eV": 32, "1 eV": 16, "1.25 eV": 8.9, "1.5 eV": 5.7, "2 eV": 3.2, "3 eV": 2.6, "5 eV": 4.6}, "plasmonic_quality_−ε1/ε2_at_633_nm": 3.5, "colour_CIELAB": {"L*": 91, "a*": -2, "b*": 20, "C*": 21}, "sunlight_absorbed_by_an_opaque_piece_percent": 19, "daylight_through_a_10_nm_film_percent": 57, "width_of_hyperbolic_range_eV": 0.0, "absorption_of_a_small_sphere_in_water_um2_per_um3": {"400 to 700 nm": 49, "700 to 1350 nm": 1.5}, "mean_interband_ε2_from_800_to_2500_nm": 24}, "ground_state": {"method": "r²SCAN", "program": "dft", "energy_above_hull_meV_per_atom": 80, "magnetic_order": "none"}, "notes_on_the_results": {"notes": ["The free electrons' plasma energy is 7.07 eV (7.6 at 10° from c, 7.0 at 30° from a and 6.7 along b). The plasmon is given for light polarised in the direction in which the crystal conducts best. That polarisation's ε₁ first rises through zero at 3.32 eV, but with an ε₂ of 2.3 that is too damped to count as a plasmon. With such a loss a zero counts only if its width is under a fifth of its energy, and this one's width is 0.83 eV. The lowest zero that is sharp, or has little loss, is the plasmon at 15.65 eV.", "For light polarised in the direction in which the crystal conducts best, the ε₂ of the transitions between bands is already over 1 at 0.3 eV, the lowest energy that is looked at, so no onset is given. A clear window, in which it stays under 1 just above the plasmon, is looked for only where the plasmon lies under 5 eV.", "At 633 nm, depending on the polarisation, the reflectance runs from 86 to 89%, a contrast of 3 points.", "Between 0.5 and 5 eV, a small sphere of it in water absorbs with its most prominent peak at 2.73 eV, where its cross-section for each volume is 99 μm² per μm³ and ε is −3.8 + 2.7i for the polarisation that absorbs most. The sphere's plasmon needs ε₁ near −3.5 and a small ε₂.", "From 3.19 eV to 3.34 eV, ε₁ is negative for one polarisation and positive for another. But to count as hyperbolic it has to be larger in size than ε₂ in both, and no such range is 0.05 eV wide. Within that stretch it comes nearest at 3.29 eV, where ε is −0.33 + 2.2i perpendicular to the ab plane and 0.44 + 3.1i along b."]}, "run_times": {"this_property": ["r²SCAN single point with independent-particle optics (12 atoms, 8×8×8 k-mesh, 141 bands, k·p interpolation between the k-points): 65 s on 16 vCPUs (AMD EPYC)."]}}